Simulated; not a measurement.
{"series": "Guests making the same hops into vacancies of amorphous Cu₅₀Ta₅₀, in which only the guest changes", "guest": "Nb", "host": "amorphous Cu₅₀Ta₅₀", "what": "One Nb atom on a site of Cu or Ta, hopping into a vacancy of that site's element beside it. A real glass needn't diffuse by vacancies, which can close up, above all when it's warm.", "method": "Plane-wave PAW DFT in our DFT code, in neutral cells at the host's own lattice, with a Gaussian smearing of 0.1 eV and no vibrational terms. r²SCAN relaxed the atoms to about 0.025 eV/Å, and ran climbing-image elastic bands to 0.06, at the one k-point (¼, ¼, ¼) and without the program's default test that a top has only one unstable direction. Its energies are single points with a search for lower electronic states, on a shifted 2×2×2 mesh, with a smooth cutoff centred on 510 eV, and are extrapolated to no smearing. PBEsol and RPBE have the same structures, scaled to the host's volume in that functional, with no relaxation or search of their own, so a very low barrier can come out negative. They start from r²SCAN's state, or for a foreign guest from V to Ni afresh, with a moment on it.", "search": "The learned potential PET-MAD-S 1.6 tried 24 random vacancies, each with up to three of its nearest like atoms. 12 stayed open at both ends of a hop with a barrier, and each took its easiest such hop. r²SCAN ran 10 of them for the host's own atom, and these are among those that it confirmed. So they aren't a fair sample of all its sites, and probably favour that atom over a guest. A guest starts from that atom's band. The potential also relaxed three bowed paths for it, and r²SCAN ran the lowest that went another way, if that was about as low. Other neighbours' hops, and the vacancy's way back round the guest, weren't tried.", "definitions": "The substitution energy is that of exchanging a host atom for the guest, with both elements as reservoirs. It and the binding count from any lower state to which the host relaxed once its atom was put back (host_settled_by_eV). A vacancy's formation energy is against its own element too. The binding is positive where the guest makes the vacancy cheaper to form. The barrier is the path's top over its start. The activation over the host's own atom is the guest's barrier, less that atom's on the same hop and less the binding. An element's reference is its crystal, relaxed in each functional: body-centred cubic Nb; face-centred cubic Cu; body-centred cubic Ta. A rate is (kT/h) exp(−barrier/kT), with that prefactor assumed, for a guest that is already at the start. It ignores the hop back, and so is no rate of diffusion. Neighbours lie within 0.45 Å of the sum of the two covalent radii. Charges and volumes are Bader's, and are null where the program warned of unstable basins at or beside the guest, and for Be, whose charges proved erratic. Moments are Hirshfeld's, and in a host that is otherwise no magnet a small one on the cell alone may be an artefact. atoms_near lists those within 3.6 Å of the guest, by their x, y and z from it in Å. band is at the one k-point, and gives each image's distance of the guest from its start in Å, and its energy in eV. Of the other bands, an unfinished one was usually stopped as too high, so its top is no saddle, and one to no well ends under 0.05 eV below its top. band's_warnings are the program's own codes. estimated_change_at_a_relaxed_volume_eV comes from the pressures and the bulk modulus, and isn't included in any value.", "lab_check": "This missed its check. In 14 cases in glasses of metals alone, changes between guests in the main method's mean activation over the host's own atom were set against those in measured activation energies of diffusion (Hahn et al., 1987; Dörner and Mehrer, 1991; Sharma et al., 1994; Faupel et al., 2003). They were off by a mean of 0.28 eV, or 99% of their measured size, and 3 of the 6 over 0.3 eV had the right sign. No barrier, binding, substitution energy or vacancy's energy was checked by itself.", "known_errors": "Sites differ, and one guest's barriers in one host scatter by a median 60% of their mean. A missed path leaves a barrier too high. Twice as many bowed paths from another seed moved 48 barriers by a mean of 0.000 eV (0.0% of their mean size). Going from the one k-point to the mesh moved 1309 barriers of voids and vacancies by a mean of 0.05 eV (5% of their mean size), and a 3×3×3 mesh then moved 16 voids' barriers by a mean of 0.02 eV (1% of their mean size). VASP's r²SCAN, on the same structures, differed from 23 barriers by a mean of 0.005 eV (0.5% of their mean size). The test of a top's order left 13 voids' barriers unchanged, 12 of them in metallic glasses. Three more, in trial cells of nitrides, gave no comparison, as the repeat found a lower start. No larger cell was tried.", "the_host": {"cells": "3 periodic cells with no surface, chosen from four or five for a low energy and no strong Bragg peak, though so small a cell can be partly ordered or demixed. Learned potentials quenched them from the melt (NEP89, under 1 GPa, at about 2 K/ps; PET-MAD-S 1.6 at about 50 K/ps). The learned PET-MAD-S 1.6 annealed each briefly and kept whichever of 550 or more local disturbances, swaps of unlike atoms among them, lowered it, and r²SCAN relaxed it to about zero stress. Such a glass can still settle further, and a deposited film can be more porous, less pure or crystalline.", "atoms_in_a_cell": {"Cu": 50, "Ta": 50}, "in_r²SCAN_without_spin": {"density_g_cm3": 13.54, "one_cell's_rough_bulk_modulus_GPa": 190, "states_at_the_Fermi_level_per_eV_and_atom": 0.66}}, "over_the_hops": {"on_Cu_sites": {"substitution_energy_eV": {"count": 2, "mean": {"r²SCAN": 0.61, "PBEsol": 0.6, "RPBE": 0.52}, "r²SCAN's_range": [0.52, 0.71], "r²SCAN's_standard_error": 0.09, "methods'_agreement_beyond_0.05_eV": {"on_each_member's_sign": {"agree": 2, "disagree": 0}, "on_each_pair's_order": {"agree": 1, "disagree": 0}}}, "binding_to_the_vacancy_eV": {"count": 1, "mean": {"r²SCAN": -0.18, "PBEsol": -0.15, "RPBE": -0.15}, "methods'_agreement_beyond_0.05_eV": {"on_each_member's_sign": {"agree": 1, "disagree": 0}}}, "barrier_eV": {"count": 1, "mean": {"r²SCAN": 0.63, "PBEsol": 0.61, "RPBE": 0.55}, "methods'_agreement_beyond_0.05_eV": {"on_each_member's_sign": {"agree": 1, "disagree": 0}}}, "activation_over_the_host's_own_atom_eV": {"count": 1, "mean": {"r²SCAN": -0.33, "PBEsol": -0.34, "RPBE": -0.26}, "methods'_agreement_beyond_0.05_eV": {"on_each_member's_sign": {"agree": 1, "disagree": 0}}}}, "on_Ta_sites": {"substitution_energy_eV": {"count": 2, "mean": {"r²SCAN": -0.03, "PBEsol": -0.02, "RPBE": -0.03}, "r²SCAN's_range": [-0.07, 0.01], "r²SCAN's_standard_error": 0.04, "methods'_agreement_beyond_0.05_eV": {"on_each_member's_sign": {"agree": 1, "disagree": 0, "too_close_to_tell": 1}, "on_each_pair's_order": {"agree": 1, "disagree": 0}}}, "binding_to_the_vacancy_eV": {"count": 2, "mean": {"r²SCAN": 0.01, "PBEsol": 0.0, "RPBE": 0.0}, "r²SCAN's_range": [-0.03, 0.06], "r²SCAN's_standard_error": 0.04, "methods'_agreement_beyond_0.05_eV": {"on_each_member's_sign": {"agree": 0, "disagree": 0, "too_close_to_tell": 2}, "on_each_pair's_order": {"agree": 1, "disagree": 0}}}, "barrier_eV": {"count": 2, "mean": {"r²SCAN": 0.34, "PBEsol": 0.31, "RPBE": 0.34}, "r²SCAN's_range": [0.19, 0.48], "r²SCAN's_standard_error": 0.14, "methods'_agreement_beyond_0.05_eV": {"on_each_member's_sign": {"agree": 2, "disagree": 0}, "on_each_pair's_order": {"agree": 1, "disagree": 0}}}, "activation_over_the_host's_own_atom_eV": {"count": 2, "mean": {"r²SCAN": -0.1, "PBEsol": -0.07, "RPBE": -0.07}, "r²SCAN's_range": [-0.12, -0.08], "r²SCAN's_standard_error": 0.02, "methods'_agreement_beyond_0.05_eV": {"on_each_member's_sign": {"agree": 2, "disagree": 0}, "on_each_pair's_order": {"agree": 0, "disagree": 0, "too_close_to_tell": 1}}}}}, "hops": [{"hop": 1, "cell": 1, "between_sites_of": "Cu", "no_barrier": "From both sites the guest relaxed to within 1 Å of one place, so it makes no hop between them.", "no_binding": "The guest's places with and without the vacancy are 1.5 Å apart, so the difference between two sites might count as binding.", "doubts": ["At the start, the guest lies over 1 Å from its place in the hop of the host's own atom."], "substitution_energy_eV": {"r²SCAN": 0.52, "PBEsol": 0.52, "RPBE": 0.44}, "barrier_of_the_host's_own_atom_eV": {"r²SCAN": 0.41, "PBEsol": 0.36, "RPBE": 0.22}, "vacancy's_formation_energy_with_no_guest_eV": {"r²SCAN": 1.81, "PBEsol": 1.83, "RPBE": 1.63}, "in_r²SCAN": {"with_no_vacancy": {"distance_from_the_site_Å": 0.2, "neighbours": {"Cu": {"count": 5, "shortest_Å": 2.48, "mean_Å": 2.7}, "Ta": {"count": 8, "shortest_Å": 2.73, "mean_Å": 2.99}}, "charge_e": 0.44, "volume_Å³": 15.9, "moment_μB": 0.0}, "at_the_start": {"neighbours": {"Cu": {"count": 2, "shortest_Å": 3.07, "mean_Å": 3.23}, "Ta": {"count": 11, "shortest_Å": 2.61, "mean_Å": 3.07}}, "charge_e": 0.35, "volume_Å³": 17.7, "moment_μB": 0.0, "atoms_near": "Ta 2.09 -1.01 1.19; Ta -2.54 0.93 -0.32; Ta -0.96 2.05 1.75; Ta 1.96 -0.59 -2.03; Ta 0.56 -2.82 -0.94; Cu -0.78 1.65 -2.46; Ta -1.14 -0.95 -2.74; Ta -2.35 -1.99 -0.49; Ta -2.15 -0.55 2.20; Ta 2.73 1.73 0.29; Ta -0.31 -2.73 1.81; Cu -0.95 3.18 -0.66"}}}, {"hop": 2, "cell": 1, "between_sites_of": "Ta", "barrier_eV": {"r²SCAN": 0.48, "PBEsol": 0.46, "RPBE": 0.49}, "end_over_start_eV": {"r²SCAN": 0.15, "PBEsol": 0.15, "RPBE": 0.16}, "substitution_energy_eV": {"r²SCAN": -0.07, "PBEsol": -0.06, "RPBE": -0.07}, "binding_to_the_vacancy_eV": {"r²SCAN": -0.03, "PBEsol": -0.04, "RPBE": -0.04}, "activation_over_the_host's_own_atom_eV": {"r²SCAN": -0.12, "PBEsol": -0.08, "RPBE": -0.08}, "barrier_of_the_host's_own_atom_eV": {"r²SCAN": 0.62, "PBEsol": 0.58, "RPBE": 0.61}, "vacancy's_formation_energy_with_no_guest_eV": {"r²SCAN": 2.24, "PBEsol": 2.27, "RPBE": 2.0}, "log10_of_the_hop's_rate_per_s": {"100 °C": {"r²SCAN": 6.4, "PBEsol": 6.7, "RPBE": 6.3, "spread": 0.4}, "400 °C": {"r²SCAN": 9.6, "PBEsol": 9.7, "RPBE": 9.5, "spread": 0.2}}, "in_r²SCAN": {"with_no_vacancy": {"distance_from_the_site_Å": 0.0, "neighbours": {"Cu": {"count": 4, "shortest_Å": 2.65, "mean_Å": 2.73}, "Ta": {"count": 10, "shortest_Å": 2.56, "mean_Å": 3.03}}, "charge_e": null, "moment_μB": 0.0}, "at_the_start": {"neighbours": {"Cu": {"count": 4, "shortest_Å": 2.65, "mean_Å": 2.7}, "Ta": {"count": 9, "shortest_Å": 2.81, "mean_Å": 3.13}}, "charge_e": null, "moment_μB": 0.0, "atoms_near": "Cu 1.01 -1.99 1.44; Cu -0.09 -0.72 -2.59; Cu -0.96 -0.69 2.44; Cu -0.01 1.64 -2.20; Ta 1.41 2.42 0.21; Ta -2.87 0.55 0.79; Ta -2.45 0.45 -1.76; Ta 1.91 -2.16 -1.05; Ta -0.67 2.01 2.33; Ta -1.34 2.86 -0.15; Ta 1.55 0.30 2.80; Ta 2.49 0.65 -2.07; Ta 3.35 0.07 0.60"}, "at_the_top": {"neighbours": {"Cu": {"count": 6, "shortest_Å": 2.57, "mean_Å": 2.96}, "Ta": {"count": 8, "shortest_Å": 2.81, "mean_Å": 3.3}}, "charge_e": 0.83, "volume_Å³": 17.6, "moment_μB": 0.0, "atoms_near": "Cu 0.63 0.14 -2.49; Cu 1.73 -1.12 1.70; Cu -0.22 0.14 2.69; Ta -1.83 1.39 -1.61; Ta -2.23 1.39 1.04; Ta 2.60 -1.23 -0.79; Cu 0.72 2.38 -1.88; Ta 0.56 -3.22 0.21; Cu -1.52 -2.70 -1.26; Cu -0.38 -2.26 2.44; Ta -3.28 -0.92 -0.61; Cu -2.43 -0.83 2.33"}, "moving_most_across_the_top": "the guest", "at_the_end": {"neighbours": {"Cu": {"count": 7, "shortest_Å": 2.67, "mean_Å": 2.89}, "Ta": {"count": 7, "shortest_Å": 2.78, "mean_Å": 3.07}}, "charge_e": 0.76, "volume_Å³": 16.8, "moment_μB": 0.0}, "jump_Å": 2.01, "neighbours_left_behind": 7, "other_atoms_that_moved_over_1_Å": [], "band": [[0.0, 0.0], [0.2, 0.07], [0.4, 0.19], [0.8, 0.4], [1.1, 0.48], [1.7, 0.28], [2.0, 0.06]], "moved_with_spin": false, "rise_in_the_cell's_pressure_from_start_to_top_GPa": -0.18, "estimated_change_at_a_relaxed_volume_eV": {"barrier": -0.01}}}, {"hop": 3, "cell": 2, "between_sites_of": "Ta", "barrier_eV": {"r²SCAN": 0.19, "PBEsol": 0.17, "RPBE": 0.18}, "end_over_start_eV": {"r²SCAN": -0.48, "PBEsol": -0.45, "RPBE": -0.46}, "substitution_energy_eV": {"r²SCAN": 0.01, "PBEsol": 0.02, "RPBE": 0.0}, "binding_to_the_vacancy_eV": {"r²SCAN": 0.06, "PBEsol": 0.04, "RPBE": 0.04}, "activation_over_the_host's_own_atom_eV": {"r²SCAN": -0.08, "PBEsol": -0.05, "RPBE": -0.06}, "barrier_of_the_host's_own_atom_eV": {"r²SCAN": 0.22, "PBEsol": 0.18, "RPBE": 0.2}, "vacancy's_formation_energy_with_no_guest_eV": {"r²SCAN": 2.41, "PBEsol": 2.34, "RPBE": 2.19}, "log10_of_the_hop's_rate_per_s": {"100 °C": {"r²SCAN": 10.3, "PBEsol": 10.6, "RPBE": 10.4, "spread": 0.3}, "400 °C": {"r²SCAN": 11.7, "PBEsol": 11.9, "RPBE": 11.8, "spread": 0.2}}, "in_r²SCAN": {"with_no_vacancy": {"distance_from_the_site_Å": 0.0, "neighbours": {"Cu": {"count": 6, "shortest_Å": 2.52, "mean_Å": 2.73}, "Ta": {"count": 7, "shortest_Å": 2.8, "mean_Å": 3.01}}, "charge_e": 0.54, "volume_Å³": 15.9, "moment_μB": 0.0}, "at_the_start": {"neighbours": {"Cu": {"count": 7, "shortest_Å": 2.55, "mean_Å": 2.87}, "Ta": {"count": 5, "shortest_Å": 2.82, "mean_Å": 2.91}}, "charge_e": 0.64, "volume_Å³": 16.9, "moment_μB": 0.0, "atoms_near": "Cu 0.82 -1.44 1.94; Cu 0.76 1.10 2.27; Cu 2.23 0.82 -1.37; Cu -1.97 1.78 -0.70; Ta -0.44 -2.77 -0.30; Ta -2.03 -0.54 -1.98; Cu -1.47 1.92 1.61; Ta 0.67 -1.31 -2.53; Ta 0.61 2.88 -0.03; Ta 0.09 1.54 -2.55; Cu 2.93 -0.80 0.73; Cu 2.78 1.62 0.93"}, "at_the_top": {"neighbours": {"Cu": {"count": 5, "shortest_Å": 2.54, "mean_Å": 2.76}, "Ta": {"count": 8, "shortest_Å": 2.7, "mean_Å": 3.18}}, "charge_e": 0.7, "volume_Å³": 17.2, "moment_μB": 0.0, "atoms_near": "Cu 1.56 -1.24 1.58; Cu -1.34 2.04 -1.01; Cu 1.41 1.26 1.90; Cu -0.81 2.21 1.32; Ta -1.38 -0.36 -2.30; Ta 0.24 -2.71 -0.58; Ta -2.52 -1.91 -0.21; Ta 1.30 -1.15 -2.74; Cu 2.80 0.85 -1.43; Ta 1.28 3.01 -0.29; Ta -0.92 -2.37 2.15; Ta 0.79 1.71 -2.79"}, "moving_most_across_the_top": "the guest", "at_the_end": {"neighbours": {"Cu": {"count": 6, "shortest_Å": 2.58, "mean_Å": 2.87}, "Ta": {"count": 8, "shortest_Å": 2.73, "mean_Å": 3.12}}, "charge_e": 0.7, "volume_Å³": 16.5, "moment_μB": 0.0}, "jump_Å": 1.93, "neighbours_left_behind": 6, "other_atoms_that_moved_over_1_Å": [], "band": [[0.0, 0.0], [0.4, 0.11], [0.8, 0.16], [1.1, 0.04], [1.5, -0.24], [1.8, -0.43], [1.9, -0.5]], "moved_with_spin": false, "rise_in_the_cell's_pressure_from_start_to_top_GPa": -0.05, "estimated_change_at_a_relaxed_volume_eV": {"barrier": 0.0}}}, {"hop": 4, "cell": 3, "between_sites_of": "Cu", "barrier_eV": {"r²SCAN": 0.63, "PBEsol": 0.61, "RPBE": 0.55}, "end_over_start_eV": {"r²SCAN": 0.16, "PBEsol": 0.18, "RPBE": 0.1}, "substitution_energy_eV": {"r²SCAN": 0.71, "PBEsol": 0.68, "RPBE": 0.61}, "binding_to_the_vacancy_eV": {"r²SCAN": -0.18, "PBEsol": -0.15, "RPBE": -0.15}, "activation_over_the_host's_own_atom_eV": {"r²SCAN": -0.33, "PBEsol": -0.34, "RPBE": -0.26}, "barrier_of_the_host's_own_atom_eV": {"r²SCAN": 1.14, "PBEsol": 1.1, "RPBE": 0.97}, "vacancy's_formation_energy_with_no_guest_eV": {"r²SCAN": 0.45, "PBEsol": 0.48, "RPBE": 0.47}, "log10_of_the_hop's_rate_per_s": {"100 °C": {"r²SCAN": 4.4, "PBEsol": 4.6, "RPBE": 5.4, "spread": 1.0}, "400 °C": {"r²SCAN": 8.5, "PBEsol": 8.6, "RPBE": 9.0, "spread": 0.5}}, "in_r²SCAN": {"with_no_vacancy": {"distance_from_the_site_Å": 0.2, "neighbours": {"Cu": {"count": 6, "shortest_Å": 2.52, "mean_Å": 2.69}, "Ta": {"count": 6, "shortest_Å": 2.55, "mean_Å": 2.8}}, "charge_e": 0.3, "volume_Å³": 15.0, "moment_μB": 0.0}, "at_the_start": {"neighbours": {"Cu": {"count": 5, "shortest_Å": 2.53, "mean_Å": 2.66}, "Ta": {"count": 6, "shortest_Å": 2.55, "mean_Å": 2.79}}, "charge_e": 0.19, "volume_Å³": 15.7, "moment_μB": 0.0, "atoms_near": "Cu -0.97 0.64 -2.25; Ta 1.58 -1.31 1.50; Cu 1.20 1.60 1.68; Ta 1.36 -0.66 -2.17; Cu 1.28 2.16 -0.82; Cu -1.29 -2.13 0.97; Ta -1.34 0.21 2.30; Ta -2.74 -0.06 -0.47; Cu -1.12 -2.12 -1.48; Ta -1.25 2.54 -0.09; Ta 3.20 0.46 -0.03"}, "at_the_top": {"neighbours": {"Cu": {"count": 4, "shortest_Å": 2.52, "mean_Å": 2.67}, "Ta": {"count": 8, "shortest_Å": 2.46, "mean_Å": 3.07}}, "charge_e": 0.43, "volume_Å³": 16.6, "moment_μB": 0.0, "atoms_near": "Ta 1.41 1.08 -1.71; Cu -1.72 -0.96 1.58; Cu -2.07 -1.02 -1.01; Cu -0.98 2.05 -1.36; Ta 1.22 0.07 2.36; Ta 2.63 -1.06 -0.01; Cu -0.66 -0.19 -2.90; Ta 0.23 -2.95 1.20; Ta -3.01 1.27 0.06; Ta -1.52 1.41 2.58; Ta 0.21 -2.82 -1.91; Ta 2.87 1.70 0.77; Cu 0.98 3.32 -0.23"}, "moving_most_across_the_top": "the guest", "at_the_end": {"neighbours": {"Cu": {"count": 5, "shortest_Å": 2.53, "mean_Å": 2.85}, "Ta": {"count": 8, "shortest_Å": 2.67, "mean_Å": 3.02}}, "charge_e": 0.27, "volume_Å³": 16.6, "moment_μB": 0.0}, "jump_Å": 2.64, "neighbours_left_behind": 6, "other_atoms_that_moved_over_1_Å": [], "band": [[0.0, 0.0], [0.3, 0.0], [0.5, 0.04], [0.8, 0.34], [1.5, 0.59], [2.0, 0.49], [2.4, 0.28], [2.6, 0.17]], "moved_with_spin": false, "rise_in_the_cell's_pressure_from_start_to_top_GPa": 0.12, "estimated_change_at_a_relaxed_volume_eV": {"barrier": 0.0}}}], "run_times": ["r²SCAN relaxations and elastic bands in our DFT code, for a hop into a vacancy, 3 runs (99 atoms): 32 to 36 s each on one H200.", "searches for lower electronic states, and single points in r²SCAN, PBEsol and RPBE, in our DFT code, 6 runs (99 to 100 atoms): 49 to 163 s each on one H200.", "a search for paths on the learned potential PET-MAD-S 1.6, 4 runs (99 atoms): 48 to 706 s each on 4 vCPUs (AMD EPYC).", "r²SCAN relaxations and elastic bands in our DFT code, for a hop into a vacancy, 5 runs (99 atoms): 19 to 44 s each on one H100.", "searches for lower electronic states, and single points in r²SCAN, PBEsol and RPBE, in our DFT code, 9 runs (99 to 100 atoms): 52 to 162 s each on one H100.", "r²SCAN relaxations in our DFT code, of a guest on the host's site, 4 runs (100 atoms): 136 to 491 s each on 8 vCPUs (AMD EPYC, AMD EPYC 9755, Intel Xeon).", "r²SCAN relaxation of an element's crystal in our DFT code, 3 runs (1 atoms): 9 to 11 s each on 8 vCPUs (AMD EPYC).", "PBEsol relaxation of an element's crystal in our DFT code, 3 runs (1 atoms): 7 to 8 s each on 8 vCPUs (AMD EPYC).", "RPBE relaxation of an element's crystal in our DFT code, 3 runs (1 atoms): 6 to 9 s each on 8 vCPUs (AMD EPYC)."]}